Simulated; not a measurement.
{"formula": "NbRh6Ir2", "space_group": "C2/m", "property": "Mössbauer parameters", "of": {"nucleus": "193Ir"}, "method": {"name": "r²SCAN", "program": "dft", "known_error": "These runs use's own PAW data, which differ from the ground state's."}, "notes": ["Spin–orbit coupling is left out, which can move the gradients at and beside Ir. In our tests it moved some heavy elements' by next to nothing, and Bi's in Bi₂Se₃ by over half."], "structure": {"cell": {"a": 8.608, "b": 3.843, "c": 8.153, "beta": 108.47}, "sites": [["Nb", "2a", 0, 0, 0], ["Rh", "4i", 0.0006, 0, 0.3293], ["Rh", "4i", 0.333, 0, 0.1118], ["Rh", "4i", 0.3362, 0, 0.4493], ["Ir", "4i", 0.3316, 0, 0.7743]], "relaxed_in": "r²SCAN", "starting_structure": "a calculated one from the Alexandria database"}, "values": {"sites": {"Ir": {"isomer_shift_mm_per_s": 0.84, "quadrupole_splitting_mm_per_s": -0.39, "Vzz_1e21_V_per_m2": -2.49, "asymmetry": 0.28, "Vzz_axis": "towards a neighbouring Rh"}}}, "ground_state": {"method": "r²SCAN", "program": "dft", "energy_above_hull_meV_per_atom": 65, "magnetic_order": "none"}, "notes_on_the_results": {"notes": ["The parameters are for atoms at rest. Velocities are for the γ ray of 73 keV. The splitting has the sign of eQVzz, for the ground level's tabulated quadrupole moment Q of +751 mb (Stone, IAEA, INDC(NDS)-0833, 2021).", "By Löwdin's projections in the DFT code, Ir's d orbitals hold 7.85 electrons, and dxy + dx²−y² − (dxz + dyz)/2 − dz² is +0.02, with z along the axis of Vzz. These counts move charge from anions to cations, so they compare only between sites with like neighbours, and to about 0.03 electron. A positive imbalance makes Vzz more positive, but uneven p orbitals, which aren't counted, often outweigh it.", "The isomer shift is against Ir metal, from the density at the nucleus by a straight line that is fitted to the measured shifts of 7 sites. So few sites make the known error itself unsure, and five of them are complex ions, which we calculated in salts of our own choice."]}, "run_times": {"this_property": ["r²SCAN single point with electric field gradients (9 atoms, 3,388 k-points): 1.7 min on 16 vCPUs (Intel Xeon).", "r²SCAN single point with electric field gradients on a coarser k-mesh as a check (9 atoms, 1,512 k-points): 2.4 min on 4 vCPUs (Intel Xeon).", "r²SCAN single point (9 atoms, 675 k-points): 13 s on 16 vCPUs (AMD EPYC).", "Together these used 40 vCPU-minutes."]}}